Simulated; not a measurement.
{"title": "A matched pair for the selective deposition of Mo: MoF₆, with no inhibitor, on Ru(0001) and on Si₃N₄", "precursor": "MoF₆ [molybdenum hexafluoride]", "co-reactant": "H₂ [hydrogen]", "series": ["Selective deposition: MoF₆ [molybdenum hexafluoride], with no inhibitor, on two surfaces. The first is each member in turn, and the second is amorphous Si₃N₄ with 4.3 NH₂ and 4.3 NH per nm²", "Selective deposition: each precursor, with no inhibitor, on two surfaces. The first is bare Ru(0001), and the second is amorphous Si₃N₄ with 4.3 NH₂ and 4.3 NH per nm²"], "method": "Plane-wave PAW DFT, on periodic slabs. Learned potentials quenched any glass and proposed the poses and paths, and r²SCAN+rVV10 refined the lowest, so it gives the structures, bond lengths and charges. The other functionals' energies are single points on those structures, with hybrids only where the slab has a gap. A lower pose or path may exist, and only a few sorts of first reaction were searched.", "known_errors": "Such calculations failed our test of whether they predict a measured selectivity. A kinetic rule, which we fixed beforehand, turned their energies into a call of growth on one surface, on the other, or with no selectivity. It was right for 22 of 50 published cases (44%), where always saying “no selectivity” is right for 25. Of the 25 selective cases it got 6 and had 3 backwards, and it called 9 of the other 25 selective. Where all the functionals agreed it was right for 19 of 38. On 24 further cases it got 11, as does that same guess. This tests the slabs, the energies and that rule together, and says nothing of any one energy's accuracy. The simpler comparisons of rates that are given here weren't tested themselves, and neither they nor the methods' agreement should be read as a forecast of whether or where a film grows. Each surface is one small, ideal patch, which is taken to stay as it is. A rate is that of the most reactive site that was found, however scarce, so a face with few such sites can seem as reactive as one with many. Steps, grain boundaries, dirt, later reactions, the precursor's decomposition in the gas and the growth of nuclei are left out, so a ratio of first steps' rates isn't a film's selectivity. This method's transition states missed our check against measurements: r²SCAN+rVV10 put 18 of 19, mostly of small molecules on silicon and metals, lower against the gas than experiments do, and was off by 0.38 eV on average (76% of their mean size, or 3.7 decades in a rate at 250 °C), and rev-vdW-DF2 by 0.30 eV (59%). A second check judged r²SCAN+rVV10's mean errors by pass marks that we fixed beforehand. Its measurements are mostly of small molecules, and its desorptions mostly of weakly bound ones, near 200 K. The 55 free-energy barriers to desorption from metals were 22% off, mostly too high, which passes, but is no better than guessing one value for all (rev-vdW-DF2 was 30% off, mostly too low, and misses). Without Au and Ag r²SCAN+rVV10's error is 32%, which would miss. The 31 on bare oxides and graphite were 18% off, which passes (rev-vdW-DF2 was 29% off, and misses). The 20 prefactors of desorption were 1.5 decades off, mostly too high, which only just passes, but is no better than guessing one value for all. The 16 free-energy barriers to a first reaction on metals were 26% off, mostly too low, which misses (rev-vdW-DF2 was 26% off, mostly too low, and misses). The 14 free-energy barriers to a layer's decomposition on metals were 51% off, mostly too high, which misses, and is no better than guessing one value for all (rev-vdW-DF2 was 50% off, and misses). The worst was four times too high, in a perfect layer that left its fragments no free site, and 3 more layers gave no value. The 10 chances that a precursor reacts at a collision were 4.2 decades off, too high in 8, which misses, and is no better than guessing one value for all (rev-vdW-DF2 was 4.0 decades off, too high in 8, and misses). About half of those references are our estimates from the dose that saturates a face, whereas the calculation is for its best site. The 12 chances that H₂ or CH₄ reacts at a collision with a metal were 1.6 decades off, too high in 12, which passes (rev-vdW-DF2 was 1.0 decades off, too high in 10, and passes). The 43 full layers' densities were 27% off, which misses. On metals the outcome was right for 42 of 43 molecules that react on heating, and 18 of 27 that leave whole, which misses. Another 5 of its slowest cases hadn't ended. No rate was checked for a precursor of Mo, Ru or Hf, on a native oxide, or for any precursor on a layer. The Si₃N₄ slab isn't in its lowest form. The values here count from the slab as it was prepared, unless they say otherwise.", "definitions": "Energies are electronic ones, in eV, with no zero-point term. A binding energy, a top and a reaction energy count from the surface and the molecule apart, and are negative where they lie lower. A reaction's top is its highest saddle, or what stands in for one, and its products may lie higher still. Its barrier is that top above the whole molecule's bound state, as it's given. No barrier was searched between that state and the gas or a path's start, so the desorption barrier is taken as the binding's size. A reaction's values are those of the site where its path was followed, and its product may lie lower at another. A table of the fastest reaction's rates takes each method's own fastest at each temperature. A star marks what is bound to the surface, and ·H a molecule or ligand that has taken up a hydrogen.", "rates": {"about": "Rates are by transition-state theory, from each named method's energies on r²SCAN+rVV10's structures, with a value for each temperature. The spread is the range of the methods' logarithms. rev-vdW-DF2 and optB88-vdW are close kin, so their agreement shows little. Gases are ideal, with their translation, rigid rotation, symmetry number and spin. Calculated vibrations are r²SCAN+rVV10's harmonic ones, of the whole molecule and of the surface's light atoms that it engages. A small imaginary one counts as real, and any under 50 cm⁻¹ is raised to that. Estimated vibrations come from a rule of ours, which turns a gas's rigid motions into soft vibrations and is fitted to calculated ones, so their prefactors are only typical ones. On 919 calculated states, most of them outside that fit, it misses the free energy's thermal part by 12% on average (about 13-fold in a rate at 280 °C), and by far more with bulky ligands, so it's shifted to match a like calculated state where there is one. Every site is taken to cover 0.2 nm², to match the calculated one, to ignore its neighbours and to trap each molecule that strikes it while it's empty. Desorption follows from that by detailed balance. “At once” marks a constant over kT/h, about 10¹³ s⁻¹, where this theory fails and no spread is given. A reaction's rate is how fast an unreacted site is converted for good, if that were its only reaction. A product can fall back until its by-product leaves, or until a further step uses it up, which is assumed to take a second. Only the time that a site spends unreacted is counted, so a rate can exceed that step's. An H atom that splits off an arriving molecule on a metal is assumed not to return. The rate includes the wait for a molecule, so it can't exceed the collisions, and methods that all reach that limit may still differ on the barrier. Tunnelling, other conformers and a weakly bound molecule's free gliding are left out, so the spread isn't the whole error. These are single steps on an ideal face, and not rates of growth.", "celsius": [250, 400, 550], "pressures_Pa": {"precursor": 10, "co-reactant": 100}}, "surfaces": {"Ru(0001)": {"is": "bare Ru(0001)", "work_function_eV": {"r²SCAN+rVV10": 5.15}}, "Si₃N₄": {"is": "amorphous Si₃N₄ with 4.3 NH₂ and 4.3 NH per nm²", "note": "This is one patch of 1.2 nm² of one glass, whose sites differ from each other and from other patches'. Its top has tetrahedra that share an edge, which may be unusually reactive.", "slab's_band_edges_from_the_vacuum_eV": {"r²SCAN+rVV10": {"highest_filled": -4.53, "lowest_empty": -0.76}, "HSE06-D3(BJ)": {"highest_filled": -5.15, "lowest_empty": -0.75}}}}, "precursor_on_the_clean_surfaces": {"Ru(0001)": {"cell": "1.01 nm², 64 atoms before the gas, 3×3 k-points and 570 eV", "whole_molecule": {"held_by": "3 bonds between its Mo and the face's Ru and 5 bonds between its F and the face's Ru", "shortest_distances_Å": {"its Mo to the face's Ru": 2.47, "its F to the face's Ru": 2.12}, "its_most_stretched_bond": "Mo–F, by 15%", "bader_charge_of_the_bound_molecule_e": -1.46, "binding_energy_eV": {"r²SCAN+rVV10": -2.33, "rev-vdW-DF2": -1.5, "optB88-vdW": -1.6, "spread": "0.83 eV (36%)"}, "vibrations": "calculated", "desorption": {"log10_prefactor_per_second_at_400_C": 17.2, "log10_rate_constant_per_second": {"r²SCAN+rVV10": [-4.1, 0.7, 3.7], "rev-vdW-DF2": [3.9, 6.9, 8.8], "optB88-vdW": [2.9, 6.2, 8.2], "spread": [8.0, 6.2, 5.1]}}}, "fastest_reaction_by_r²SCAN+rVV10_at_400_C": {"equation": "MoF₆ → MoF₅* + F*", "doubts": ["Some of these results are doubtful; see the notes after them."], "sort": "scission of its Mo–F bond", "lengths_at_its_top_Å": {"Mo–F, parting": 2.2}, "bader_charge_of_the_gas's_atoms_at_its_end_e": -1.74, "barrier_eV": {"r²SCAN+rVV10": 0.05, "rev-vdW-DF2": 0.05, "optB88-vdW": 0.04, "spread": "0.01 eV"}, "reaction_energy_eV": {"r²SCAN+rVV10": -2.88, "rev-vdW-DF2": -2.03, "optB88-vdW": -2.15, "spread": "0.85 eV (30%)"}, "vibrations": "calculated", "log10_prefactor_per_second_at_400_C": 12.8, "notes_on_the_results": {"doubts": ["Its reaction energy is that of a lower form of the product, to which no way was calculated."]}}}, "Si₃N₄": {"cell": "1.16 nm², 105 atoms before the gas, 1×1 k-points and 570 eV", "whole_molecule": {"held_by": "1 bond between its Mo and the face's N and 4 hydrogen bonds between its F and the face's H", "shortest_distances_Å": {"its Mo to the face's N": 2.32, "its F to the face's H": 2.12}, "bader_charge_of_the_bound_molecule_e": -0.38, "binding_energy_eV": {"r²SCAN+rVV10": -1.23, "rev-vdW-DF2": -0.95, "optB88-vdW": -1.14, "HSE06-D3(BJ)": -1.15, "spread": "0.28 eV (23%)"}, "vibrations": "calculated", "desorption": {"log10_prefactor_per_second_at_400_C": 17.3, "log10_rate_constant_per_second": {"r²SCAN+rVV10": [7.0, 9.3, 10.8], "rev-vdW-DF2": [9.7, 11.4, 12.5], "optB88-vdW": [7.9, 10.0, 11.3], "HSE06-D3(BJ)": [7.8, 9.9, 11.3], "spread": [2.7, 2.1, 1.7]}}}, "fastest_reaction_by_r²SCAN+rVV10_at_400_C": {"equation": "N–H* + MoF₆ → N–MoF₅* + HF", "doubts": ["Some of these results are doubtful; see the notes after them."], "sort": "exchange of its F with the face's N–H", "lengths_at_its_top_Å": {"N–H, parting": 1.43, "Mo–F, parting": 1.9, "Mo–N, forming": 2.2}, "barrier_eV": {"r²SCAN+rVV10": 0.59, "rev-vdW-DF2": 0.58, "optB88-vdW": 0.62, "HSE06-D3(BJ)": 0.6, "spread": "0.04 eV (7%)"}, "reaction_energy_with_the_by_product_in_the_gas_eV": {"r²SCAN+rVV10": -0.37, "rev-vdW-DF2": -0.33, "optB88-vdW": -0.47, "HSE06-D3(BJ)": -0.64, "spread": "0.31 eV (84%)"}, "desorption_barrier_of_the_by_product_eV": {"r²SCAN+rVV10": 0.44, "rev-vdW-DF2": 0.39, "optB88-vdW": 0.44, "HSE06-D3(BJ)": 0.35, "spread": "0.09 eV (20%)"}, "vibrations": "calculated", "log10_prefactor_per_second_at_400_C": 12.1, "notes_on_the_results": {"doubts": ["Another proposed path, which might be lower, came to nothing in DFT."]}}, "other_reactions": [{"equation": "MoF₆ → MoF₅* + F*, opening one of the face's Si–N bonds", "r²SCAN+rVV10": {"reaction_energy_eV": -1.85}, "notes_on_the_results": {"doubts": ["At 400 °C its product mostly falls back."]}}]}}, "co_reactant_on_the_clean_surface": {"Ru(0001)": {"cell": "1.01 nm², 64 atoms before the gas, 3×3 k-points and 510 eV", "doubts": ["Some of these results are doubtful; see the notes after them."], "whole_molecule": {"held_by": "2 bonds between its H and the face's Ru", "shortest_distances_Å": {"its H to the face's Ru": 1.7}, "its_most_stretched_bond": "H–H, by 28%", "bader_charge_of_the_bound_molecule_e": -0.07, "binding_energy_eV": {"r²SCAN+rVV10": -0.68, "rev-vdW-DF2": -0.51, "optB88-vdW": -0.43, "spread": "0.25 eV (37%)"}, "vibrations": "calculated", "desorption": {"log10_prefactor_per_second_at_400_C": 14.5, "log10_rate_constant_per_second": {"r²SCAN+rVV10": [8.5, 9.9, 10.7], "rev-vdW-DF2": [10.2, 11.2, 11.8], "optB88-vdW": [11.0, 11.8, 12.3], "spread": [2.5, 1.9, 1.6]}}}, "fastest_reaction_by_r²SCAN+rVV10_at_400_C": {"equation": "H₂ → H* + H*", "doubts": ["Some of these results are doubtful; see the notes after them."], "sort": "scission of its H–H bond", "lengths_at_its_top_Å": {"H–H, parting": 1.17}, "bader_charge_of_the_gas's_atoms_at_its_end_e": -0.56, "barrier_eV": {"r²SCAN+rVV10": 0.02, "rev-vdW-DF2": 0.03, "optB88-vdW": 0.04, "spread": "0.02 eV"}, "top_eV": {"r²SCAN+rVV10": -0.66, "rev-vdW-DF2": -0.48, "optB88-vdW": -0.38, "spread": "0.28 eV (42%)"}, "reaction_energy_eV": {"r²SCAN+rVV10": -1.38, "rev-vdW-DF2": -1.17, "optB88-vdW": -1.04, "spread": "0.34 eV (25%)"}, "vibrations": "calculated", "notes_on_the_results": {"doubts": ["By r²SCAN+rVV10 at 400 °C its H could return within a second, so its rate holds only if that H is carried off."]}}, "log10_rate_of_the_fastest_reaction_per_site_per_second": {"r²SCAN+rVV10": [6.2, 6.2, 6.1], "rev-vdW-DF2": [6.2, 6.2, 6.1], "optB88-vdW": [6.2, 6.1, 6.1], "spread": [0.0, 0.1, 0.0]}, "notes_on_the_results": {"doubts": ["The bound molecule has a bond far longer than in the gas (H–H, by 28%), so it's only loosely called whole."]}}}, "co_reactant_on_what_the_precursor_leaves_at_250_C": {"Si₃N₄": {"the_fragment": "It's the product of N–H* + MoF₆ → N–MoF₅* + HF. The fragment is taken as given. By r²SCAN+rVV10 at 250 °C and 10 Pa it forms at 10^4.0 s⁻¹ for each site. That first reaction has doubts of its own. An atom that is called the face's may be the fragment's.", "cell": "1.16 nm², 110 atoms before the gas, 1×1 k-points and 570 eV", "whole_molecule": {"held_by": "no bond or hydrogen bond, going by distances", "shortest_distances_Å": {"its H to the face's Si": 3.14}, "bader_charge_of_the_bound_molecule_e": 0.0, "binding_energy_eV": {"r²SCAN+rVV10": -0.08, "rev-vdW-DF2": -0.09, "optB88-vdW": -0.11, "HSE06-D3(BJ)": -0.1, "spread": "0.03 eV"}, "vibrations": "calculated", "desorption": {"log10_prefactor_per_second_at_400_C": 12.4, "log10_rate_constant_per_second": {"r²SCAN+rVV10": [12.7, 12.6, 12.6], "rev-vdW-DF2": [12.6, 12.6, 12.5], "optB88-vdW": [12.4, 12.4, 12.4], "HSE06-D3(BJ)": [12.5, 12.5, 12.4], "spread": [0.3, 0.2, 0.2]}}}, "fastest_reaction_by_r²SCAN+rVV10_at_400_C": {"equation": "MoF₅* + H₂ → MoHF₄* + HF", "doubts": ["Some of these results are doubtful; see the notes after them."], "sort": "transfer of its hydrogen to the fragment's F", "lengths_at_its_top_Å": {"H–H, parting": 2.05, "Mo–F, parting": 3.18, "Mo–H, forming": 1.65}, "barrier_eV": {"r²SCAN+rVV10": 0.89, "rev-vdW-DF2": 0.95, "optB88-vdW": 1.01, "HSE06-D3(BJ)": 0.98, "spread": "0.12 eV (13%)"}, "top_eV": {"r²SCAN+rVV10": 0.81, "rev-vdW-DF2": 0.86, "optB88-vdW": 0.9, "HSE06-D3(BJ)": 0.88, "spread": "0.09 eV (11%)"}, "reaction_energy_with_the_by_product_in_the_gas_eV": {"r²SCAN+rVV10": 1.25, "rev-vdW-DF2": 1.23, "optB88-vdW": 1.31, "HSE06-D3(BJ)": 0.86, "spread": "0.45 eV (36%)"}, "the_same_with_the_product_settled_to_a_lower_form_which_the_rates_do_not_use_eV": {"r²SCAN+rVV10": 1.02, "rev-vdW-DF2": 0.99, "optB88-vdW": 1.09, "HSE06-D3(BJ)": 0.54, "spread": "0.55 eV (54%)"}, "desorption_barrier_of_the_by_product_eV": {"r²SCAN+rVV10": 0.64, "rev-vdW-DF2": 0.59, "optB88-vdW": 0.63, "HSE06-D3(BJ)": 0.6, "spread": "0.05 eV (8%)"}, "vibrations": "calculated", "log10_prefactor_per_second_at_400_C": 9.0, "notes_on_the_results": {"doubts": ["Its saddle is very loose, or another motion's."]}}, "log10_rate_of_the_fastest_reaction_per_site_per_second": {"r²SCAN+rVV10": [-6.8, -4.6, -3.3], "rev-vdW-DF2": [-7.2, -5.0, -3.6], "optB88-vdW": [-7.6, -5.2, -3.8], "HSE06-D3(BJ)": [-7.3, -5.1, -3.7], "spread": [0.8, 0.6, 0.5]}}}, "comparison": {"about": "These are calculated steps on ideal slabs, and no forecast of whether or where a film grows, even where the methods agree. A rule that we built on such steps called 22 of 50 published cases of selective deposition rightly (44%), where always saying “no selectivity” gets 25. What follows comes from the same states as the rates above. The precursor's uptake is how often an empty site gains it for at least a second. Where the bound molecule stays that long, every collision is assumed to count, less any that a calculated saddle before that state turns back. Otherwise it's the collisions times the chance of its likeliest reaction that leaves its central atom there. It has a range where a product can fall back or carry that atom off, or where the whole molecule, if it ignored its neighbours, would fill most sites but leaves within a second, as the further step that uses that state up takes a second or no time. Where r²SCAN+rVV10 has a by-product leave within that second, its calculated exit is the further step, and gives no range.", "log10_of_the_precursor's_uptake_on_Ru(0001)_over_that_on_Si₃N₄": {"r²SCAN+rVV10": [0.2, 1.0, 1.6], "rev-vdW-DF2": [2.2, "0.6 to 2.9", "-1.6 to 3.3"], "optB88-vdW": [0.5, "0.4 to 1.8", "-2.7 to 2.4"], "spread": [2.0, 1.9, 4.3]}, "at_400_C": "By r²SCAN+rVV10, on Ru(0001) the precursor is taken up by reacting (MoF₆ → MoF₅* + F*), at about 10^4 s⁻¹. On Si₃N₄ the precursor is taken up by reacting (N–H* + MoF₆ → N–MoF₅* + HF), at about 10^3 s⁻¹. Its calculated uptake is at least tenfold faster on Ru(0001) by r²SCAN+rVV10, but left undecided between the two by rev-vdW-DF2 and optB88-vdW. It's over 1 s⁻¹ on both by all 3 methods."}}